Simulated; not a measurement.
{"formula": "LaV2Al20", "space_group": "Fd-3m", "property": "sound speeds, the Debye temperature, and rough estimates of the thermal conductivity", "method": {"name": "Christoffel's equation for sound, starting from the crystal as relaxed in MS2", "program": "VASP 6.6.1", "run_in": "MS2", "by_quantity": ["Debye temperature, longitudinal speed of sound, transverse speed of sound: MS2, from the elastic constants"], "in_general": "The elastic constants, from strained cells in the ground state's own method, give the speeds and the Debye temperature. Cahill's model gives the conductivity of a glass, and Slack's formula a rough one for the crystal, with no scattering calculated and the anharmonicity guessed from Poisson's ratio. In our test on 51 measured crystals, with r²SCAN's elastic constants, Slack's was typically off by a factor of 2.6, either way. The ground state's own program gives the stresses. Our own scripts fit the elastic constants to them, and apply the published formulas."}, "structure": {"origin_choice": 2, "cell": {"a": 14.486}, "sites": [["La", "8a", 0.125, 0.125, 0.125], ["V", "16d", 0.5, 0.5, 0.5], ["Al", "16c", 0, 0, 0], ["Al", "48f", 0.4877, 0.125, 0.125], ["Al", "96g", 0.0587, 0.0587, 0.3259]], "relaxed_in": "MS2", "starting_structure": "a measured one from the Crystallography Open Database"}, "values": {"longitudinal_sound_speed_of_a_polycrystal_in_km/s": 7.3, "shear_sound_speed_of_a_polycrystal_in_km/s": 4.33, "Debye_mean_of_the_sound_speeds_in_km/s": 4.79, "highest_sound_speed_in_any_direction_in_km/s": 7.39, "lowest_sound_speed_in_any_direction_in_km/s": 4.18, "acoustic_impedance_of_a_polycrystal_in_MRayl": 24.9, "Debye_temperature_from_the_elastic_constants_in_K": 560, "least_lattice_thermal_conductivity_at_300_K_by_Cahill's_model_in_W/(m_K)": 1.12, "lattice_thermal_conductivity_at_300_K_by_Slack's_formula_in_W/(m_K)": null}, "notes_on_the_results": {"notes": ["Sound, from the elastic constants by VASP's MS2: in a polycrystal 7.30 km/s lengthwise and 4.33 in shear, from a bulk modulus of 96.6 GPa, a shear modulus of 64.0 GPa and a density of 3.41 g/cm³. Its acoustic impedance is 24.9 MRayl.", "The three waves' speeds in km/s are 7.18, 4.44 and 4.44 along a. Over all directions they range from 4.18 to 7.39.", "Debye temperature: 560 K, from a mean speed of 4.79 km/s, which is over the single crystal's directions and weights the slowest waves most.", "Cahill's model gives 1.12 W/(m K) at 300 K for the conductivity that its lattice would have as a glass, which is roughly the least that it could have.", "In MS2 it is a metal, whose electrons carry and scatter heat, so Slack's estimate is left out."]}, "run_times": {"this_calculation": ["The learned potential PET-OMat, finite-difference Hessian to precondition DFT's relaxation, 2 runs (46 atoms): 12 to 13 s each on 4 vCPUs (AMD EPYC).", "VASP, MS2 relaxation in a fixed cell for the elastic constants, 2 runs (46 atoms, 6×6×6 k-mesh, 3 steps): 72 to 76 min each on 32 vCPUs.", "Together these used 79 vCPU-hours."]}}